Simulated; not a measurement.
{"formula": "AgIn3P2Se2", "space_group": "P-4m2", "property": "relaxed structure and formation energy", "method": {"name": "r²SCAN+rVV10", "program": "dft", "known_error": "On compounds with a large volume per atom in our tests, it missed measured formation enthalpies by 0.06 eV per atom and volumes by 1.7% on average. Its competing phases and elements may have used any of our builds. Put on one zero, their energies agreed within 0.13 meV per atom in nine of ten, but about one magnetic run in fifty ended in another state."}, "notes": ["A learned potential took the relaxation's first steps, and DFT finished it. No distortion of lower symmetry was looked for, except any that an order of spins or orbitals brings, so the crystal may be unstable against one.", "The hull is built from a list of measured and predicted phases of these elements, in the same method. Most of those were relaxed by a learned potential and then loosely by DFT, which in a few left the potential's cell as it was.", "In our tests the cohesive energies of 22 transition metals missed by 0.4 eV per atom on average, and a compound carries its elements' errors in proportion.", "A label such as In1 counts that element's sites, in the structure's order.", "The formation energy is relative to fcc Ag, fcc In, black P (measured enthalpies usually start from red P or else from white P, which lies higher) and trigonal Se.", "Our list of phases has no other structure of this formula, so none was compared.", "r²SCAN+rVV10 puts Cu's and Ag's filled d levels too high, so such a compound's gap is typically 0.6 to 1.1 eV too narrow, and can close."], "caution": "Some of these results are doubtful; see the notes after them.", "structure": {"cell": {"a": 4.175, "c": 12.172}, "sites": [["Ag", "1a", 0, 0, 0], ["In", "1d", 0, 0, 0.5], ["In", "2f", 0.5, 0.5, 0.2597], ["P", "2g", 0, 0.5, 0.3795], ["Se", "2g", 0, 0.5, 0.8686]], "relaxed_in": "r²SCAN+rVV10", "before_relaxation": {"source": "a calculated one, made by putting other elements into a structure from the Materials Project or the Crystallography Open Database and relaxing it with the learned potential PET-OMat", "space_group": "P-4m2", "cell": {"a": 4.243, "c": 12.307}, "sites": [["Ag", "1a", 0, 0, 0], ["In", "1d", 0, 0, 0.5], ["In", "2f", 0.5, 0.5, 0.2603], ["P", "2g", 0, 0.5, 0.3798], ["Se", "2g", 0, 0.5, 0.869]]}}, "values": {"formation_energy_eV_per_atom": -0.42, "energy_above_hull_meV_per_atom": 12, "cohesive_energy_eV_per_atom": 3.37, "band_gap_eV": 0.44, "gap_is_direct": true, "least_direct_gap_eV": 0.44, "density_g_per_cm3": 5.26, "volume_Å3_per_atom": 26.52, "magnetic_order": "none", "dimensions_of_bonding": 3, "is_polar": false, "nearest_neighbours_Å": {"In–P": 2.55, "In–Se": 2.61, "Ag–Se": 2.63}, "neighbours": {"Ag": "4 Se at 2.63 Å [AgSe₄ tetrahedron, angles 105 to 112°]", "In1": "4 P at 2.55 Å [InP₄ tetrahedron]", "In2": "2 P at 2.55 Å and 2 Se at 2.61 Å [InP₂Se₂ tetrahedron]", "P": "4 In at 2.55 Å", "Se": "2 In at 2.61 Å and 2 Ag at 2.63 Å"}, "lowest_mixture_of_other_formulas": [{"formula": "InP", "space_group": "F-43m", "share_of_atoms": 0.438, "formation_energy_eV_per_atom": -0.353, "structure_is_from": "the Materials Project"}, {"formula": "AgIn5Se8", "space_group": "F-43m", "share_of_atoms": 0.438, "formation_energy_eV_per_atom": -0.63, "structure_is_by_analogy": true}, {"formula": "Ag", "share_of_atoms": 0.078}, {"formula": "AgP2", "space_group": "P2_1/c", "share_of_atoms": 0.047, "formation_energy_eV_per_atom": -0.041, "structure_is_from": "the Materials Project"}], "energy_above_that_mixture_meV_per_atom": 12}, "notes_on_the_results": {"notes": ["With a gap as narrow as this crystal's, r²SCAN+rVV10 can put the wrong valley lowest, as it does in Ge.", "Through its 4 Se, Ag shares corners with 4 Ag (Ag–Se–Ag 105°) and 8 In. Through its 4 P, In1 shares corners with 12 In (In–P–In 109 to 110°). Through its 2 P and 2 Se, In2 shares corners with 4 Ag and 8 In (In–P/Se–In 106 to 110°).", "The AgIn₅Se₈ in the mixture lies 6 meV per atom below a measured form, which is in space group P-42m (COD 1509418).", "No moments survive from a start with parallel spins.", "The band gap is direct, at Γ."]}, "run_times": {"relaxation_and_ground_state": ["The learned potential PET-MAD, first guess at the structure, which DFT may not use (8 atoms): 14 s on 4 vCPUs (AMD EPYC).", "r²SCAN+rVV10 single point, 3 runs (8 atoms): from 13 s (50 k-points, spin-polarised) to 13 s (243 k-points) on 4 vCPUs (AMD EPYC), summing to 39 s.", "r²SCAN+rVV10 relaxation (8 atoms, 100 k-points, 5 steps): 11 s on 4 vCPUs (AMD EPYC).", "r²SCAN+rVV10 single point with band energies (8 atoms, 128 k-points, bands at 78 k-points): 9 s on 16 vCPUs (AMD EPYC).", "r²SCAN+rVV10 single point with band energies (8 atoms, 128 k-points, bands at 3 k-points): 11 s on 4 vCPUs (AMD EPYC).", "Together these used 7.4 vCPU-minutes."]}}